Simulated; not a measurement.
{"formula": "BaIn6Ga2", "space_group": "P4/mmm", "property": "relaxed structure and formation energy", "method": {"name": "r²SCAN", "program": "dft", "known_error": "On alloys and other crystals with few anions or none in our tests, it missed measured formation enthalpies by 0.05 eV per atom and volumes by 1.5% on average. Its competing phases and elements may have used any of our builds. Put on one zero, their energies agreed within 0.13 meV per atom in nine of ten, but about one magnetic run in fifty ended in another state."}, "notes": ["A learned potential took the relaxation's first steps, and DFT finished it. No distortion of lower symmetry was looked for, except any that an order of spins or orbitals brings, so the crystal may be unstable against one.", "The hull is built from a list of measured and predicted phases of these elements, in the same method. Most of those were relaxed by a learned potential and then loosely by DFT, which in a few left the potential's cell as it was.", "The states at the Fermi level are averaged over about 0.1 eV.", "A label such as In1 counts that element's sites, in the structure's order.", "The formation energy is relative to bcc Ba, tetragonal In and α-Ga.", "Our list of phases has no other structure of this formula, so none was compared."], "values": {"formation_energy_eV_per_atom": -0.209, "energy_above_hull_meV_per_atom": 80, "cohesive_energy_eV_per_atom": 2.67, "band_gap_eV": 0.0, "states_at_fermi_level_per_eV_per_atom": 0.49, "unenhanced_sommerfeld_coefficient_mJ_per_K2_per_mol_of_atoms": 1.16, "density_g_per_cm3": 6.77, "volume_Å3_per_atom": 26.33, "magnetic_order": "none", "dimensions_of_bonding": 3, "is_polar": false, "nearest_neighbours_Å": {"Ga–Ga": 2.56, "In–Ga": 2.9, "In–In": 3.31, "Ba–Ga": 3.54}, "neighbours": {"Ba": "8 Ga at 3.54 Å and 8 In at 3.81 Å", "In1": "12 In (4 at 3.31 and 8 at 3.36 Å) [cuboctahedron]", "In2": "12 In (4 at 3.31 and 8 at 3.36 Å) [cuboctahedron]", "In3": "2 Ga at 2.90 Å (107° apart), 8 In (4 at 3.31 and 4 at 3.36 Å) and 2 Ba at 3.81 Å [cuboctahedron]", "Ga": "1 Ga at 2.56 Å, 4 In at 2.90 Å and 4 Ba at 3.54 Å"}, "lowest_mixture_of_other_formulas": [{"formula": "BaIn7", "space_group": "P4/mmm", "share_of_atoms": 0.762, "formation_energy_eV_per_atom": -0.326, "structure_is_by_analogy": true}, {"formula": "Ga", "share_of_atoms": 0.159}, {"formula": "BaGa4", "space_group": "I4/mmm", "share_of_atoms": 0.079, "formation_energy_eV_per_atom": -0.509, "structure_is_from": "the Materials Project"}], "energy_above_that_mixture_meV_per_atom": 80}, "structure": {"cell": {"a": 4.674, "c": 10.845}, "sites": [["Ba", "1a", 0, 0, 0], ["In", "1b", 0, 0, 0.5], ["In", "1d", 0.5, 0.5, 0.5], ["In", "4i", 0, 0.5, 0.277], ["Ga", "2h", 0.5, 0.5, 0.1182]], "relaxed_in": "r²SCAN", "before_relaxation": {"source": "a calculated one from the Alexandria database", "space_group": "P4/mmm", "cell": {"a": 4.659, "c": 11.334}, "sites": [["Ba", "1a", 0, 0, 0], ["In", "1b", 0, 0, 0.5], ["In", "1d", 0.5, 0.5, 0.5], ["In", "4i", 0, 0.5, 0.2736], ["Ga", "2h", 0.5, 0.5, 0.1159]]}}, "notes_on_the_results": {"notes": ["No moments survive from a start with parallel spins."]}, "run_times": {"relaxation_and_ground_state": ["The learned potential PET-MAD, first guess at the structure, which DFT may not use (9 atoms): 19 s on 4 vCPUs (AMD EPYC).", "r²SCAN single point, 3 runs (9 atoms): from 8 s (128 k-points, light settings) to 14 s (128 k-points, spin-polarised, light settings) on 4 vCPUs (AMD EPYC), summing to 36 s.", "r²SCAN relaxation, 2 runs (9 atoms): 9 s (192 k-points, 7 steps) and 20 s (384 k-points, 6 steps) on 16 vCPUs (AMD EPYC).", "r²SCAN single point with band energies (9 atoms, 196 k-points, bands at 111 k-points): 10 s on 16 vCPUs (AMD EPYC).", "Together these used 14 vCPU-minutes."]}}